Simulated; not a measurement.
{"formula": "Ra4ZrRu3O12", "space_group": "R-3m", "property": "band gap", "method": {"name": "HSE06, without phonons or spin–orbit coupling", "program": "dft", "known_error": "In our one test on a magnet of a 4d or 5d metal HSE06's gap was about 2 eV wider than the measured one, and in 44 magnetic insulators of 3d metals it missed by 0.7 eV on average."}, "notes": ["Whether the gap is direct is judged in the zone of the magnetic cell, which is twice as large as the crystal's primitive cell and folds its bands.", "Spin–orbit coupling, which is left out, may change this gap.", "The remaining notes are on the crystal's structure and ground state.", "Nearly all the compounds of Ra from which the hull is built are copies of like elements' compounds, so a missing competing phase is likelier than usual.", "The magnetic orders were compared without spin–orbit coupling, which is strong on Ru, and can change which is lowest.", "r²SCAN can choose the wrong magnetic order, or give one to a crystal that really has none."], "caution": "Some of these results are doubtful; see the notes after them.", "values": {"band_gap_eV": 1.38, "gap_type": "indirect", "least_direct_gap_eV": 1.44, "band_gap_with_spin_orbit_eV": null}, "structure": {"cell": {"a": 5.908, "c": 29.069}, "sites": [["Ra", "6c", 0, 0, 0.1286], ["Ra", "6c", 0, 0, 0.2873], ["Zr", "3a", 0, 0, 0], ["Ru", "3b", 0, 0, 0.5], ["Ru", "6c", 0, 0, 0.4124], ["O", "18h", 0.1516, 0.8484, 0.4555], ["O", "18h", 0.1638, 0.8362, 0.6258]], "relaxed_in": "r²SCAN", "starting_structure": "a guess, made by putting other elements into another crystal's structure, with its cell estimated from like compounds, by learned potentials and a fit to DFT's volumes"}, "ground_state": {"method": "r²SCAN", "program": "dft", "energy_above_hull_meV_per_atom": 0, "band_gap_eV": 0.41, "band_gap_with_spin_orbit_eV": 0.38, "magnetic_order": "antiferromagnetic"}, "notes_on_the_results": {"notes": ["HSE06 can hold up moments and open a false gap in a compound of a 4d or 5d metal that is really a metal, as many ruthenates and molybdates are.", "HSE06 with spin–orbit coupling isn't set up here for magnets. The change that the coupling makes in r²SCAN would leave a gap of 1.35 eV, but what it does to this partly filled shell there needn't hold in HSE06."]}, "run_times": {"this_property": ["HSE06 single point with band energies (40 atoms, 9 k-points, bands at 3 k-points, spin-polarised): 3.4 min on 32 vCPUs (Intel Xeon)."]}}